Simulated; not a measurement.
{"formula": "Bi3Te4O10Cl5", "space_group": "C2/m", "property": "spin–orbit splittings at the band edges", "method": {"name": "r²SCAN with spin–orbit coupling", "program": "dft", "known_error": "In our tests on 11 semiconductors with no atom heavier than tellurium, r²SCAN's split-off energies were typically 5% under the measured ones (in Carrier and Wei, arXiv:cond-mat/0403409), while its gaps are usually too narrow, and its spin splittings have had only one test against measurement (Sakano et al., arXiv:1205.3005)."}, "notes": ["The bands, and so the gap, were made self-consistent with spin–orbit coupling, with no atom moved.", "The crystal has an inversion, which with time reversal keeps every level twofold, so no band's spins are split.", "Coordinates of k are in the reciprocal axes of the conventional cell.", "The remaining notes are on the crystal's structure and ground state.", "Without spin–orbit coupling, the gap in r²SCAN+rVV10 of a compound of Pb, Bi or Po can be far wider than the real one, as it is in PbTe and Bi₂Te₃.", "With spin–orbit coupling a gap in r²SCAN+rVV10 is usually too narrow, so it needn't be nearer the real one than the gap without."], "structure": {"cell": {"a": 15.31, "b": 4.046, "c": 13.225, "beta": 97.77}, "sites": [["Bi", "2a", 0, 0, 0], ["Bi", "4i", 0.2152, 0, 0.8071], ["Te", "4i", 0.1613, 0, 0.5046], ["Te", "4i", 0.4753, 0, 0.2307], ["Cl", "2d", 0, 0.5, 0.5], ["Cl", "4i", 0.1569, 0, 0.2748], ["Cl", "4i", 0.176, 0, 0.0248], ["O", "4i", 0.0569, 0, 0.8021], ["O", "4i", 0.1644, 0, 0.6435], ["O", "4i", 0.2922, 0, 0.5001], ["O", "4i", 0.3492, 0, 0.1994], ["O", "4i", 0.49, 0, 0.8996]], "relaxed_in": "r²SCAN+rVV10", "starting_structure": "a measured one from the Crystallography Open Database"}, "values": {"r²SCAN_gap_without_the_coupling_eV": 2.88, "r²SCAN_gap_with_the_coupling_eV": 2.7, "valence_top_at": "zone-boundary point k = (0.5, 0.5, 0)", "conduction_bottom_at": "near k = (1, 0.29, 0)", "valence_spin_splitting_meV": 0, "valence_spin_splitting_coefficient_α_eV_Å": 0, "conduction_spin_splitting_meV": 0, "conduction_spin_splitting_coefficient_α_eV_Å": 0}, "ground_state": {"method": "r²SCAN+rVV10", "program": "dft", "energy_above_hull_meV_per_atom": 10, "magnetic_order": "none"}, "notes_on_the_results": {"notes": ["Without the coupling, neither edge is a threefold level that lies clear of the other bands, so no split-off energy is given."]}, "run_times": {"this_property": ["r²SCAN single point (22 atoms, 24 k-points): 21 s on 4 vCPUs (AMD EPYC).", "r²SCAN single point (22 atoms, 108 k-points): 17 s on 16 vCPUs (AMD EPYC).", "r²SCAN single point with band energies, 2 runs (22 atoms, 24 k-points): 12 s (bands at 32 k-points) and 18 s (bands at 68 k-points) on 16 vCPUs (AMD EPYC).", "r²SCAN single point with band energies (22 atoms, 24 k-points, bands at 15 k-points): 33 s on 4 vCPUs (Intel Xeon).", "r²SCAN+SOC single point with band energies (22 atoms, 24 k-points, with a search for the band edges over many further k-points): 27 s on 16 vCPUs (AMD EPYC).", "Together these used 23 vCPU-minutes."]}}